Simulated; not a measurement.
{"formula": "SrMg2BiSb", "space_group": "P3m1", "property": "quasiparticle band gap", "method": {"name": "G₀W₀ from r²SCAN, without phonons or spin–orbit coupling, but for the values that name the coupling", "program": "dft", "known_error": "In our tests on nine simple compounds of Tl, Pb or Bi, G₀W₀ from r²SCAN was 0.3 eV too wide on average with spin–orbit coupling."}, "notes": ["For the gap with spin–orbit coupling, each band edge is moved as the coupling moves it in r²SCAN.", "The DFT code gives the quasiparticle levels, and our own scripts extrapolate them in plane waves and k-points and interpolate them onto a denser mesh of k-points."], "structure": {"cell": {"a": 4.753, "c": 7.875}, "sites": [["Sr", "1a", 0, 0, 0], ["Mg", "1b", "1/3", "2/3", 0.3668], ["Mg", "1c", "2/3", "1/3", 0.6203], ["Bi", "1b", "1/3", "2/3", 0.743], ["Sb", "1c", "2/3", "1/3", 0.2532]], "relaxed_in": "r²SCAN+rVV10", "starting_structure": "a calculated one from the Open Quantum Materials Database"}, "values": {"band_gap_eV": 1.77, "gap_type": "indirect", "valence_top_at": "Γ", "conduction_bottom_at": "M", "least_direct_gap_eV": 1.99, "least_direct_gap_at": "Γ", "numerical_error_eV": 0.07, "quasiparticle_weight_at_valence_top": 0.78, "quasiparticle_weight_at_conduction_bottom": 0.78, "gap_between_the_same_states_in_r²SCAN_eV": 1.26, "gap_between_the_same_states_with_bare_exchange_eV": 5.7, "band_gap_with_spin_orbit_eV": 1.29, "least_direct_gap_with_spin_orbit_eV": 1.53}, "ground_state": {"method": "r²SCAN+rVV10", "program": "dft", "energy_above_hull_meV_per_atom": 2, "band_gap_eV": 1.22, "band_gap_with_spin_orbit_eV": 0.74, "magnetic_order": "none"}, "notes_on_the_results": {"notes": ["G₀W₀ starts from r²SCAN without rVV10, whose gap on this structure is 1.26 eV.", "On 108 k-points, with the screening and the empty bands cut off at 100 eV, G₀W₀'s gap is an unconverged 1.62 eV. Extrapolating the mesh, from 64 and 108 points, changes that by +0.02 eV. Extrapolating the basis, by runs with harder PAW files and cutoffs of up to 260 eV on a coarser mesh, and by a remainder that is fitted to higher cutoffs in small cells, changes it by +0.13 eV. The numerical error is about ±0.07 eV, mostly from the basis."]}, "run_times": {"this_property": ["G₀W₀@r²SCAN quasiparticle energies with their ground state, 5 runs (5 atoms): from 4 s (4 k-points, 380 bands, 100 eV screening cutoff) to 18 s (4×4×4 k-mesh, 380 bands, 100 eV screening cutoff) on 4 vCPUs (AMD EPYC), summing to 48 s.", "G₀W₀@r²SCAN quasiparticle energies with their ground state (5 atoms, 108 k-points, 380 bands, 100 eV screening cutoff): 22 s on 16 vCPUs (Intel Xeon).", "r²SCAN+rVV10 single point with band energies (5 atoms, 75 k-points, bands at 25 k-points): 4 s on 4 vCPUs (AMD EPYC).", "r²SCAN single point, 2 runs (5 atoms): 7 s (75 k-points) and 11 s (288 k-points) on 4 vCPUs (AMD EPYC).", "r²SCAN single point with band energies, 2 runs (5 atoms, 75 k-points): 10 s (bands at 25 k-points) and 15 s (bands at 68 k-points) on 4 vCPUs (AMD EPYC).", "r²SCAN+SOC single point with band energies (5 atoms, 75 k-points, with a search for the band edges over many further k-points): 10 s on 16 vCPUs (AMD EPYC).", "Together these used 15 vCPU-minutes."]}}